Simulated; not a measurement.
{"film": "amorphous In–Ga–Zn oxide (In:Ga:Zn = 2:3:1)", "defect": "one added H", "method": "Plane-wave PAW DFT in VASP 6.6.1, with the potentials In_d, Ga_d_GW, Zn, O and H, at 450 eV, in a periodic amorphous cell of about 72 metal atoms, made self-consistent at the one k-point (¼, ¼, ¼). Each run begins with a rough one in PBEsol, which in a charged cell gives a BRMIX warning, as it starts from neutral atoms. Every run is a single point at a structure that r²SCAN relaxed in our DFT code, in a cell that a learned potential had quenched. A defect's structure is a minimum from a search about one site. It needn't be the lowest there, nor its charge the stable one. The cell has one defect for about 100 O, and a uniform background cancels any charge. Its O are matched to the perfect film's by the least movement, which also names any vacant site, and a distance from the defect is from the nearest of that site and its H. r²SCAN and LAK are meta-GGAs, and HSE06 is a screened hybrid. A quadrupole coupling, as NMR sees it, is C_Q = eQV_zz/h, where V_zz is the largest principal value in size of the electric field gradient at the nucleus, with the atoms at rest and no spin. η is that tensor's asymmetry, from 0 to 1, and near 1 the sign of C_Q means little. Q is 2.85783 for ²H, −25.58 for ¹⁷O, 772 for ¹¹⁵In, 107 for ⁷¹Ga and 122 for ⁶⁷Zn, in mb (Pyykkö, Mol. Phys. 116, 1328, 2018), the last good to 8%. The cores are frozen, so their polarisation is left out. The atoms described are any H, any hydroxyl's O, the nearest metal to any H on metal and, where electrons are trapped, the nearby metal or pair of metals whose spheres gain most s electrons in r²SCAN. Beside an H, those must also match the metals that hold the electrons in our DFT code. If that leaves no O or no metal, the most changed one is added, which is that within 4 Å whose 1s level the defect moves most, up or down. In, Ga and Zn count as bonded to O within 2.65, 2.35 and 2.5 Å, and to H within 2.45, 2.2 and 2.25, and H to O within 1.3.", "film's_making": "The film is modelled by 8 cubic, periodic and stoichiometric cells of 174 atoms, with no surface and no hydrogen of their own. A learned potential cooled each from a melt, at 10 K/ps from 1,900 to 700 K, at no pressure. r²SCAN relaxed the cells to zero pressure, though a cube keeps a shear stress of about 1 GPa, and aged them: it put a vacancy (neutral, and +2) or a proton at each O, or a hydride beside each metal atom, relaxed, undid that and relaxed again, and kept any form that was over 0.04 eV lower with no O–O or metal–metal bond. A wider search can still find lower ones. A sputtered or ALD film isn't made so, and its structure may differ.", "known_errors": "Against PySCF's r²SCAN with all electrons in 11 small molecules, the gradients at In, Ga and Zn were on average 10 to 12% too small with the usual potentials, and 2 to 4% with semicore ones, which free the next s and p shells. With either they were about 4% too small at O, and 3% too large at H. In four cells of amorphous InGaZnO₄, semicore potentials raised In's by 10%, Ga's by 9% and Zn's by 4%. No value here is corrected for that. In five defects' cells with the usual potentials, a cutoff of 600 eV or four k-points moved an element's in r²SCAN by under 1% on average. No larger cell was tried, and no second code has repeated a film.", "lab_check": "Against seven measured couplings of Zn, Ga and O in crystalline oxides and hydroxides, r²SCAN's median miss was 20%, which misses our bar of 15%, LAK's 20% and HSE06's 18%. r²SCAN's were 20 to 26% too small at three Ga, 43% at the one Zn, and up to 17% too large at three O. With semicore potentials, which we tried afterwards, its median miss was 18%. We found none at In or H, or in a film.", "series": "Quadrupole couplings: added H atoms in amorphous In–Ga–Zn oxide (In:Ga:Zn = 2:3:1)", "cell": {"name": "cell 6, site 116", "atoms_with_no_defect": "In24 Ga36 Zn12 O102", "side_Å": 13.13, "film's_density_g/cm³": 5.81}, "charge": "−1", "hydrogen_is": "H on metal", "atoms_within_4_Å_of_the_defect_or_described_below,_by_their_numbers_in_this_cell,_xyz_in_Å": "H 174: 0.00 0.00 0.00; In 12: 0.59 0.90 -1.36; O 90: 2.33 1.27 0.33; Zn 63: 1.79 0.36 1.96; O 99: -0.72 -0.04 -2.74; Zn 69: -1.68 -1.42 -1.89; O 157: -0.89 -2.67 -0.72; O 87: 0.01 0.38 2.99; O 116: 2.20 -1.57 1.50; Ga 48: -1.39 -0.86 2.85; O 77: -0.60 -2.38 2.23; O 112: -0.11 2.83 -1.77; O 92: -2.79 -0.10 1.89; O 135: 2.31 0.88 -2.67; O 136: -3.41 -1.01 -1.05; Ga 43: 1.13 -2.94 2.05; Ga 41: -1.30 -3.48 0.85; Ga 59: -3.70 -1.25 0.73", "about_this_form": ["This form came from a search for H on metal, which usually isn't the lowest at this charge: in r²SCAN a hydroxyl beside a metal–metal bond is often lower.", "The film doesn't go back once this defect is undone, so its changes include a lasting rearrangement."], "nuclei": [{"nucleus": "²H of atom 174", "is": "an H on metal", "neighbours_(and_how_many_O_each_metal_has)": "In at 1.74 Å (4 O); nearest O at 2.67 and 2.84 Å", "C_Q_MHz": {"r²SCAN": 0.058, "LAK": 0.061, "HSE06": 0.059}, "η": {"r²SCAN": 0.13, "LAK": 0.14, "HSE06": 0.13}}, {"nucleus": "¹⁷O of atom 135", "is": "the most changed O within 4 Å", "neighbours_(and_how_many_O_each_metal_has)": "Ga at 1.86 Å (4 O), Ga at 1.95 Å (5 O), In at 2.16 Å (4 O)", "from_the_defect_Å": 3.64, "in_the_perfect_film": "Ga at 1.79 Å (4 O), In at 2.01 Å (5 O)", "moved_from_there_Å": 1.11, "in_the_perfect_film_in_r²SCAN": {"C_Q_MHz": -6.37, "η": 0.68}, "C_Q_MHz": {"r²SCAN": 6.32, "LAK": 5.95, "HSE06": 6.54}, "η": {"r²SCAN": 0.41, "LAK": 0.43, "HSE06": 0.38}}, {"nucleus": "¹¹⁵In of atom 12", "is": "the nearest metal to an H on metal", "neighbours": "O at 2.09, 2.13, 2.16 and 2.45 Å; H at 1.74 Å; nearest metal Zn at 3.29 Å", "from_the_defect_Å": 1.74, "in_the_perfect_film": "O at 2.01, 2.08, 2.18, 2.27 and 2.43 Å; nearest metal Ga at 3.26 Å", "moved_from_there_Å": 0.74, "in_the_perfect_film_in_r²SCAN": {"C_Q_MHz": -412, "η": 0.9}, "C_Q_MHz": {"r²SCAN": -391, "LAK": -379, "HSE06": -408}, "η": {"r²SCAN": 0.19, "LAK": 0.18, "HSE06": 0.18}}], "other_atoms_within_4_Å": {"columns": "the atom (and its neighbours), its distance from the defect in Å, C_Q in MHz in the perfect film in r²SCAN, the same here in r²SCAN, LAK and HSE06, and η here in r²SCAN", "rows": ["O 90 (InGaZn2) 2.67 1.69 -1.57 -1.50 -1.67 0.63", "Zn 63 (4 O) 2.68 -19.1 -16.8 -17.0 -17.4 0.25", "O 99 (InGaZn) 2.84 5.95 4.47 4.01 4.69 0.35", "Zn 69 (4 O, was 3 O) 2.90 57.4 31.8 32.1 32.2 0.77", "O 157 (GaZn2) 2.91 4.67 3.69 3.39 3.85 0.67", "O 87 (GaZn3) 3.01 2.67 3.13 2.91 3.21 0.49", "O 116 (Ga2Zn) 3.08 5.54 5.44 5.00 5.67 0.16", "Ga 48 (4 O) 3.29 8.8 8.7 8.6 8.8 0.76", "O 77 (Ga3) 3.32 5.10 5.12 4.69 5.33 0.39", "O 112 (InGa2) 3.34 3.85 4.05 3.72 4.21 0.68", "O 92 (InGa2) 3.38 5.84 6.07 5.64 6.28 0.27", "O 136 (Ga2Zn) 3.71 5.46 5.37 4.89 5.57 0.93", "Ga 43 (4 O) 3.76 18.8 21.1 21.0 21.9 0.32", "Ga 41 (5 O) 3.81 -10.7 6.9 7.1 7.3 0.86", "Ga 59 (4 O) 3.98 7.3 -9.0 -9.0 -9.4 0.47"]}, "run_times": ["r²SCAN ground state, with core levels and field gradients, in VASP, 2 runs (174 to 175 atoms): 623 to 874 s each on 16 vCPUs (AMD EPYC, Intel Xeon).", "LAK ground state, with core levels and field gradients, in VASP (175 atoms): 695 s on 16 vCPUs (Intel Xeon).", "HSE06 ground state, with core levels and field gradients, in VASP (175 atoms): 3,644 s on 16 vCPUs (AMD EPYC)."]}